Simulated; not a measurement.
{"formula": "Cs3NaCd2F9", "space_group": "P-3m1", "property": "magnetocrystalline anisotropy and orbital moments", "method": {"name": "r²SCAN with spin–orbit coupling, by second variation with a local stand-in for r²SCAN's exchange–correlation kernel in the spins' response", "program": "dft", "known_error": "On 20 ferromagnetic metals in our tests, given their measured structures and orders, it had the measured easy direction for 15 and the anisotropy constant within a factor of two for 10, but another order can reverse its sign."}, "notes": ["These values belong to the calculated collinear order, which may well not be the real one, and another order would have others.", "The finest k-mesh has 1,152 points, with 149 empty bands and a smearing of 0.1 eV.", "An element's sites are numbered as they come in the structure.", "The remaining notes are on the crystal's structure and ground state.", "Without a U, r²SCAN can turn an insulating oxide or halide with moments into a metal.", "r²SCAN can give a metal moments that are too large, or that the real one lacks, and can choose the wrong order."], "caution": "The crystal's structure or ground state is in some doubt; see the notes after the results.", "values": {"anisotropy_constant_MJ_per_m3": null}, "structure": {"cell": {"a": 6.296, "c": 7.741}, "sites": [["Cs", "1a", 0, 0, 0], ["Cs", "2d", "1/3", "2/3", 0.3452], ["Na", "1b", 0, 0, 0.5], ["Cd", "2d", "1/3", "2/3", 0.835], ["F", "3e", 0.5, 0, 0], ["F", "6i", 0.1704, 0.8296, 0.6778]], "relaxed_in": "r²SCAN", "starting_structure": "a calculated one from the Alexandria database"}, "ground_state": {"method": "r²SCAN", "program": "dft", "energy_above_hull_meV_per_atom": 2, "magnetic_order": "ferromagnetic", "kind_of_order_is_decided_in_this_method": false}, "notes_on_the_results": {"notes": ["None of the figures below is given as a value, since it is an oxide or a halide that comes out as a metal, which is often false and then spoils the anisotropy.", "Spin–orbit coupling is added to the collinear state by second variation. In r²SCAN the spin moments within atomic spheres are Cd 0.11, F1 0.10, F2 0.09 μB.", "The easy axis comes out as c. Spins at right angles to it, along a, cost 0.0005 meV per magnetic atom more, so K = 0.0006 MJ/m³, to within about 0.0001 from the k-points and their smearing.", "Orbital moments within atomic spheres, in second variation, with the spins along c and then along a, and positive where parallel to the atom's spin: Cd 0.015 and 0.015 μB.", "The remaining notes are on the crystal's structure and ground state.", "The magnetic order is undecided, since a rougher run with opposed spins, which are slight within the atomic spheres, ended near or below parallel spins and wasn't followed up.", "The ground state's Fermi level lies about 0.2 eV below a gap of about 5.2 eV, with 1 hole between them for every 15 atoms."]}, "run_times": {"this_property": ["r²SCAN single point with force-theorem magnetic anisotropy, 2 runs (15 atoms, 144 k-points, spin-polarised): 37 s and 2.4 min (1,152-point k-mesh for the non-self-consistent bands) on 16 vCPUs (Intel Xeon).", "pymatgen, Ewald sums of magnetic dipoles: 1 s on 4 vCPUs (AMD EPYC).", "Together these used 49 vCPU-minutes."]}}